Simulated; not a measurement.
{"formula": "PbCrO4", "space_group": "P2_1/c", "property": "the elastic constants, and the bulk, shear and Young's moduli", "method": {"name": "small strains, starting from the crystal as relaxed in r²SCAN", "program": "our DFT code", "run_in": "r²SCAN", "as_run": ["Our DFT code strained the relaxed crystal, in r²SCAN."], "in_general": "The cell is strained slightly along each independent direction, its atoms are relaxed, and the elastic constants are read from the stresses, in the ground state's own method and magnetic order. The moduli are Hill's means for a dense polycrystal at 0 K. They say how a perfect crystal gives at first, and nothing of when it yields or breaks. Our DFT code, VASP or ABINIT gives the forces and stresses, and our own scripts fit the constants to them. Outside our DFT code they also relax the atoms, and they correct VASP's stress for its cutoff."}, "notes": ["Our DFT code strained the relaxed crystal, in r²SCAN."], "structure": {"cell": {"a": 6.805, "b": 7.437, "c": 8.741, "beta": 127.18}, "sites": [["Pb", "4e", 0.1803, 0.1406, 0.2825], ["Cr", "4e", 0.3206, 0.6649, 0.2013], ["O", "4e", 0.1437, 0.6556, 0.6267], ["O", "4e", 0.1936, 0.509, 0.2486], ["O", "4e", 0.3472, 0.5995, 0.0333], ["O", "4e", 0.3983, 0.2113, 0.1125]], "relaxed_in": "r²SCAN", "starting_structure": "a measured one from the Crystallography Open Database"}, "values": {"bulk_modulus_in_GPa": 48, "shear_modulus_in_GPa": 22, "Young's_modulus_in_GPa": 56}, "notes_on_the_results": {"notes": ["Elastic constants in GPa (atoms relaxed under strains of about 1%, x along a and y in the plane of a and b): C₁₁ = 110, C₁₂ = 20.4, C₁₃ = 30.7, C₂₂ = 86.6, C₂₃ = 34.4, C₃₃ = 69.4, C₄₄ = 26.9, C₅₅ = 14.3, C₆₆ = 17.5, C₁₅ = 2.4, C₂₅ = −6.8, C₃₅ = −2.4, C₄₆ = −7.6.", "A polycrystal, by Hill's mean: bulk modulus 47.9 GPa, shear modulus 21.6 GPa, Young's modulus 56.3 GPa, Poisson's ratio 0.30."]}, "run_times": {"this_calculation": ["Our DFT code, r²SCAN relaxation in a fixed cell for the elastic constants, 9 runs (24 atoms, 60 k-points): from 9 s (1 step) to 2.3 min (7 steps) on 16 vCPUs, summing to 10 min."]}}